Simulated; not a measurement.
{"formula": "C2H6Te2", "space_group": "C2/c", "property": "orbital make-up of the electronic states", "method": {"name": "r²SCAN+rVV10, with Löwdin's projections of the states", "program": "our DFT code", "known_error": "In our tests on 61 crystals, our DFT code and VASP agreed within 0.05 eV on a centre and 1 point on a share nine times in ten, but another choice of orbitals often changes a share by 10 to 60% of itself, and typically moves a centre by 0.1 eV, or by 0.3 for an early metal's d and 0.7 for a metal's p."}, "notes": ["Our DFT code projects the states on free atoms' orbitals, made orthogonal by Löwdin's method, and our own script averages over energy, so counts and shares are approximate.", "A shell's centre is the mean energy of the middle 80% of its filled states, over all its element's atoms, and its marks are the means around their 10% and 90% points. Its count includes its share of the bonds, so a formally empty shell has one too.", "Energies are from the valence-band top, and states are counted down to −12 eV, or −17 for C 2p, Te 5s and Te 5p. A shell may have gaps between its marks, so its centre is a mean and needn't be a level. Weight in a distant band can pull a mark far out, and the centre too.", "The shares of the highest filled and the lowest empty state are means over any states that are degenerate with them. Those within 0.3 eV can differ, since a flatter band nearby can outweigh that state.", "The rest of the states lies in shells that aren't named, such as most elements' outer s, or in no orbital, as between the atoms.", "These states are calculated without spin–orbit coupling, which would split Te 5p."], "caution": "The crystal's structure or ground state is in some doubt; see the notes after the results.", "structure": {"cell": {"a": 12.349, "b": 8.473, "c": 5.535, "beta": 107.04}, "sites": [["C", "8f", 0.1326, 0.1471, 0.049], ["H", "8f", 0.0994, 0.1921, 0.8574], ["H", "8f", 0.089, 0.0404, 0.0776], ["H", "8f", 0.223, 0.123, 0.0915], ["Te", "8f", 0.116, 0.3262, 0.3136]], "relaxed_in": "r²SCAN+rVV10", "starting_structure": "a calculated one from the Open Quantum Materials Database"}, "values": {"filled_shells": {"C 2p": {"electrons_per_atom": 3.5, "centre_eV": -5.29, "lower_mark_eV": -7.2, "upper_mark_eV": -3.0}, "H 1s": {"electrons_per_atom": 0.6, "centre_eV": -5.74, "lower_mark_eV": -8.2, "upper_mark_eV": -3.9}, "Te 5s": {"electrons_per_atom": 1.8, "centre_eV": -10.49, "lower_mark_eV": -13.9, "upper_mark_eV": -6.1}, "Te 5p": {"electrons_per_atom": 4.0, "centre_eV": -2.1, "lower_mark_eV": -5.8, "upper_mark_eV": -0.4}}, "shares_within_0.3_eV_of_the_valence_band_top_percent": {"Te 5p": 85, "C 2p": 7, "Te 5s": 3, "H 1s": 2, "the rest": 2}, "shares_within_0.3_eV_of_the_conduction_band_bottom_percent": {"Te 5p": 86, "Te 5s": 6, "H 1s": 2, "C 2p": 1, "the rest": 5}, "shares_of_the_highest_filled_state_percent": {"Te 5p": 84, "C 2p": 9, "Te 5s": 4, "H 1s": 1, "the rest": 2}, "shares_of_the_lowest_empty_state_percent": {"Te 5p": 86, "Te 5s": 6, "H 1s": 2, "C 2p": 1, "the rest": 5}}, "ground_state": {"method": "r²SCAN+rVV10", "program": "our DFT code", "energy_above_hull_meV_per_atom": 137, "magnetic_order": "none"}, "notes_on_the_results": {"notes": ["The remaining notes are on the crystal's structure and ground state.", "In our tests on crystals of molecules, so narrow a gap in r²SCAN+rVV10 was typically 25 to 40% narrower than HSE06's, which may itself be too narrow."]}, "run_times": {"this_property": ["Our DFT code, r²SCAN+rVV10 single point with density of states (20 atoms, 80 k-points, 704-point k-mesh for the density of states): 37 s on 16 vCPUs (Intel Xeon)."]}}